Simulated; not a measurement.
{"compound": "Er(C5H4SiMe3)3", "formula": "C24H39ErSi3", "g_per_mol": 579.1, "ligands_with_charges_guessed_from_their_bond_lengths": {"C5H4SiMe3": "C[Si](C)(C)c1cc[cH-]c1, bound by 5 C"}, "crystal": "The start is a measured structure (at 88 K, Matthew R. MacDonald et al., 2012, doi:10.1021/ja303357w; COD 4117972). Some of its sites were disordered, and only one of each was kept. As it's used here, it's in Pbca and is made of molecules, with 8 C24H39ErSi3 in a primitive cell.", "method": "Plane-wave PAW DFT in VASP 6.6.1, at 520 eV, without spin–orbit coupling. rev-vdW-DF2 relaxed the crystal, with its cell and in its starting symmetry unless a mode at Γ proved clearly unstable, and the free molecule. r²SCAN-D4, r²SCAN+rVV10 and, in all but the dearest crystals, PBE0-D4 are single points on those structures. The compound is taken to stay this crystal and to evaporate whole: melting, other crystal forms, the loss of a ligand and decomposition weren't calculated, so a value doesn't show that it can be sublimed. Each molecule is in a cube that keeps it over 9 Å from its images, with a dipole correction. The crystal's k-mesh is 2×1×1 for its energies, in a primitive cell of 8.1×22.0×28.6 Å, and repeats over at least 10.5 Å for its relaxation. PBE0's exact exchange is cut off at 7 Å in both phases. No larger or smaller molecule was tried in the vapour. Its vibrations weren't calculated, so it has no vapour pressure, and the crystal's stability is untested.", "known_errors": ["In a check against measurements, rev-vdW-DF2 met our marks for enthalpies and temperatures, but missed our mark for changes between like compounds. They're mostly halides, carbonyls, cyclopentadienyls and β-diketonates, with no amide or alkoxide. Some vibrations, single points and gases' shapes were redone after its first scores.", "On 69 measured crystals the enthalpy's mean error was 13% in rev-vdW-DF2, 13% in r²SCAN-D4, 19% in r²SCAN+rVV10 and 11% in PBE0-D4, with biases of +8%, +3%, +17% and +3%. Part of that is the measurements', as two of one compound differ by 13% on average, in the 39 that have several. In rev-vdW-DF2 the change between 92 like pairs was off by 14 kJ/mol (81% of its mean size), with the right sign in 40 of the 53 changes of 10 kJ/mol or more.", "On 29, the kelvins at which a measured pressure is reached were off by 8%, 12%, 8% and 12%, in that order of methods, and the pressures by a mean 1.0, 1.6, 1.0 and 1.7 powers of ten. For the 16 metal-organics, hypothetical packings included, log10 of the calculated pressure over the measured one averaged +1.2, +1.9, +0.1 and +2.4, and 9 M(acac)3's entropies of sublimation were 12 to 20% too high, which r²SCAN+rVV10's high enthalpies offset.", "Hypothetical packings were off by 24% in 25 enthalpies and 15% in 6 temperatures, in rev-vdW-DF2. The worst temperature, ZrBr4's, was off by -44%.", "A second DFT program, our DFT code, repeated 44 early crystals' static energies on the same structures. It differed by a mean 1.5% in r²SCAN+rVV10, but was always lower in rev-vdW-DF2: by 4 to 7% for compounds with carbon, and by up to 18% for halides.", "In small crystals, 680 eV (six tested) or finer grids (five) moved the static energies by 0.6% at most. Another 3 Å on the least vacuum and the mesh's least repeat (eleven) moved them by up to 0.3%, or 2% in SbI3. A larger cell for the vibrations moved six crystals' entropies by up to 1.6%, and their lowest optical modes by up to 7%, but in 39 whose first cell had forces of over 0.04 eV/Å it moved the entropy by up to 6%, and in 17 of those a low mode by 10 to 58%. ", "For a random 30 early molecules of over 35 atoms, a longer search of the gas's shapes, from another seed, gained at most 0.6 kJ/mol (0.3% of the static energy). "], "spin": {"net_unpaired_electrons": "0", "about": "No other spin of the crystal's own molecule was calculated. The 4f shell of Er is held in the core, and isn't counted."}, "sublimation": [{"change": "Er(C5H4SiMe3)3, crystal → Er(C5H4SiMe3)3, gas", "static_energy_kJ_per_mol": {"rev-vdW-DF2": 156.7, "r²SCAN-D4": 132.3, "r²SCAN+rVV10": 154.9, "PBE0-D4": 132.5, "range": "24.4 kJ/mol, 17% of their mean size"}, "enthalpy_at_298_K_kJ_per_mol_guessed_as_2RT_less": {"rev-vdW-DF2": 151.7, "r²SCAN-D4": 127.3, "r²SCAN+rVV10": 149.9, "PBE0-D4": 127.5, "range": "24.4 kJ/mol, 18% of their mean size"}}], "parts_of_the_first_static_energy_kJ_per_mol": {"parting_the_rigid_molecules_in_rev-vdW-DF2": 165.2, "their_relaxing_in_the_gas_in_rev-vdW-DF2": -8.5, "the_D4_term_of_r²SCAN-D4": 96.5, "the_D4_term_of_PBE0-D4": 154.7}, "in_rev-vdW-DF2": {"mean_bonds_Å": {"measured": {"Er–C": 2.671}, "relaxed_crystal": {"Er–C": 2.666}, "gas": {"Er–C": 2.666}}, "crystal": {"density_g_per_cm3": 1.504, "short_contacts_between_molecules_Å": {"C···H": 2.69, "H···H": 2.18, "C···C": 3.47}, "space_group": "Pbca", "hall_symbol": "-P 2ac 2ab", "cell_Å_and_degrees": [8.116, 22.024, 28.611, 90.0, 90.0, 90.0], "fractional_sites": "Er 0.5731 0.7682 0.1246; Si 0.7179 0.8998 0.0274; Si 0.7358 0.6138 0.1799; Si 0.2679 0.9107 0.1488; C 0.7323 0.9575 0.0758; C 0.9077 0.9098 0.9900; C 0.5324 0.9115 0.9888; C 0.9342 0.5974 0.1483; C 0.7406 0.5736 0.2382; C 0.5565 0.5833 0.1452; C 0.0729 0.9169 0.1842; C 0.4408 0.9350 0.1887; C 0.2547 0.9627 0.0968; C 0.7088 0.7156 0.0507; C 0.8434 0.7332 0.0797; C 0.7368 0.8003 0.2009; C 0.5761 0.7842 0.2168; C 0.2684 0.7253 0.1266; C 0.2955 0.7458 0.0799; C 0.6374 0.7691 0.0321; C 0.8503 0.7970 0.0803; C 0.8165 0.7466 0.1859; C 0.5562 0.7213 0.2102; C 0.2600 0.7770 0.1559; C 0.3073 0.8097 0.0811; C 0.7214 0.8207 0.0508; C 0.7042 0.6968 0.1899; C 0.2887 0.8302 0.1284; H 0.6267 0.9561 0.0999; H 0.7411 0.0041 0.0617; H 0.8447 0.9493 0.0966; H 0.9210 0.9572 0.9782; H 0.9013 0.8808 0.9586; H 0.0195 0.8971 0.0096; H 0.5231 0.8735 0.9638; H 0.5456 0.9537 0.9685; H 0.4151 0.9139 0.0081; H 0.0389 0.6213 0.1647; H 0.9291 0.6104 0.1112; H 0.9603 0.5484 0.1495; H 0.8451 0.5893 0.2596; H 0.7533 0.5241 0.2335; H 0.6269 0.5822 0.2582; H 0.5659 0.5337 0.1409; H 0.5520 0.6032 0.1098; H 0.4380 0.5931 0.1625; H 0.9629 0.9084 0.1625; H 0.0605 0.9622 0.2003; H 0.0746 0.8828 0.2124; H 0.4346 0.9098 0.2219; H 0.4280 0.9835 0.1975; H 0.5648 0.9279 0.1739; H 0.3662 0.9607 0.0749; H 0.2383 0.0102 0.1081; H 0.1487 0.9507 0.0744; H 0.6719 0.6692 0.0424; H 0.9268 0.7031 0.0982; H 0.7905 0.8457 0.2017; H 0.4842 0.8146 0.2314; H 0.2524 0.6782 0.1374; H 0.3026 0.7176 0.0487; H 0.5343 0.7704 0.0077; H 0.9428 0.8237 0.0989; H 0.9417 0.7442 0.1724; H 0.4456 0.6956 0.2191; H 0.2390 0.7760 0.1936; H 0.3264 0.8386 0.0507"}, "gas": {"Er(C5H4SiMe3)3": {"search": "The learned potential OrbMol-v2 relaxed 32 shaken starts, with any groups turned, and no other isomer tried. DFT relaxed the shape that it has in the crystal's start, and the potential's lowest. They ended within 0.3 kJ/mol.", "ligand_atoms_at_bonding_distance": "Er has 15 C", "dipole_D": 0.28, "structure_Å": "Er -0.260 -0.121 -0.212; Si 3.142 1.740 -1.079; Si -2.284 -3.385 -1.301; Si 0.378 2.170 3.282; C 3.543 0.940 0.585; C 4.591 1.437 -2.240; C 2.864 3.592 -0.899; C -1.471 -4.394 -2.666; C -3.413 -4.491 -0.278; C -3.339 -2.020 -2.069; C -0.810 2.882 4.559; C 1.306 0.742 4.092; C 1.595 3.516 2.781; C -0.456 0.604 -2.774; C 0.232 -0.644 -2.761; C 1.094 -2.191 0.769; C 0.085 -1.877 1.728; C -2.537 0.862 0.703; C -1.956 1.889 -0.097; C 0.400 1.574 -2.207; C 1.493 -0.435 -2.164; C 0.452 -2.717 -0.374; C -1.164 -2.191 1.154; C -1.759 0.738 1.876; C -0.809 2.361 0.577; C 1.609 0.943 -1.785; C -0.961 -2.690 -0.176; C -0.656 1.641 1.811; H 2.686 0.974 1.278; H 4.390 1.437 1.085; H 3.815 -0.119 0.445; H 5.521 1.873 -1.841; H 4.402 1.883 -3.229; H 4.761 0.358 -2.389; H 2.669 4.048 -1.883; H 3.754 4.082 -0.473; H 2.012 3.828 -0.243; H -0.868 -5.213 -2.243; H -0.809 -3.785 -3.301; H -2.235 -4.843 -3.322; H -2.845 -5.312 0.186; H -4.208 -4.933 -0.900; H -3.898 -3.923 0.532; H -4.137 -2.454 -2.694; H -2.746 -1.348 -2.709; H -3.825 -1.406 -1.294; H -0.272 3.236 5.454; H -1.544 2.127 4.882; H -1.371 3.732 4.140; H 0.610 -0.019 4.481; H 1.889 1.117 4.949; H 2.007 0.242 3.406; H 2.363 3.161 2.079; H 2.114 3.897 3.676; H 1.075 4.368 2.314; H -1.448 0.785 -3.187; H -0.145 -1.584 -3.160; H 2.169 -2.091 0.917; H 0.256 -1.485 2.728; H -3.448 0.309 0.473; H -2.334 2.244 -1.054; H 0.161 2.628 -2.080; H 2.259 -1.194 -2.015; H 0.952 -3.060 -1.278; H -2.133 -2.081 1.640; H -1.959 0.050 2.695; H -0.156 3.161 0.234"}}}, "run_times": ["r²SCAN single point on a molecule, to choose its spin, in VASP (67 atoms): 70 s on 32 vCPUs (AMD EPYC).", "rev-vdW-DF2 relaxation of a crystal and its cell in VASP, 3 runs (536 atoms): 10,235 to 12,536 s each on 32 vCPUs (AMD EPYC).", "single points on a crystal, up to r²SCAN+rVV10, in VASP (536 atoms): 5,944 s on 32 vCPUs (AMD EPYC).", "single points on a crystal, up to PBE0, in VASP (536 atoms): 27,339 s on 32 vCPUs (AMD EPYC).", "rev-vdW-DF2 single point on a molecule in its crystal's shape, in VASP (67 atoms): 113 s on 32 vCPUs (AMD EPYC).", "a search of a molecule's shapes, with the learned potential OrbMol-v2 (67 atoms): 583 s on 8 vCPUs (AMD EPYC).", "rev-vdW-DF2 relaxation of a molecule in VASP, 2 runs (67 atoms): 869 to 3,666 s each on 32 vCPUs (AMD EPYC).", "single points on a molecule, up to r²SCAN+rVV10, in VASP (67 atoms): 1,106 s on 32 vCPUs (AMD EPYC).", "single points on a molecule, up to PBE0, in VASP (67 atoms): 913 s on 32 vCPUs (AMD EPYC)."]}